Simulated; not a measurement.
{"formula": "Sc2Ni3Zn2", "space_group": "R-3m", "property": "plasma frequency and Fermi velocity", "method": {"name": "r²SCAN", "program": "The DFT code and BoltzTraP2 26.3.1", "known_error": "In our tests on 28 metals, its plasma frequencies missed the measured ones by 13% in the median and were mostly too high, most of all in the magnets Fe and FeSn, at 1.7 and 2.6 times the measured."}, "notes": ["BoltzTraP2 interpolated the bands from 213 irreducible k-points. The sums over the Fermi surface are at 300 K, without spin–orbit coupling. The plasma frequency is Drude's, unscreened. All electrons are taken to have one mean free path λ, which isn't calculated. Correlations that make electrons heavier are left out."], "structure": {"cell": {"a": 4.329, "c": 18.981}, "sites": [["Sc", "6c", 0, 0, 0.3922], ["Ni", "3a", 0, 0, 0], ["Ni", "6c", 0, 0, 0.256], ["Zn", "6c", 0, 0, 0.1315]], "relaxed_in": "r²SCAN", "starting_structure": "a calculated one from the Alexandria database"}, "values": {"plasma_frequency_eV": 4.11, "rms_fermi_velocity_1e5_m_per_s": 4.45, "resistivity_times_mean_free_path_1e-16_ohm_m2": 13.5, "lowest_plasma_frequency_eV": 3.76, "highest_plasma_frequency_eV": 4.74, "resistivity_times_mean_free_path_along_best_axis_1e-16_ohm_m2": 10.1, "resistivity_times_mean_free_path_along_worst_axis_1e-16_ohm_m2": 16.3}, "ground_state": {"method": "r²SCAN", "program": "dft", "energy_above_hull_meV_per_atom": 91, "magnetic_order": "none"}, "notes_on_the_results": {"notes": ["The plasma frequency is 3.76 eV in the ab plane and 4.74 along c, with a root mean square of 4.11. On their own k-mesh, these sums have 0.48 states per eV and atom at the Fermi level.", "The resistivity times λ is 16.3 × 10⁻¹⁶ Ω m² in the ab plane and 10.1 along c, with a harmonic mean of 13.5."]}, "run_times": {"this_property": ["r²SCAN single point with band energies, 2 runs (7 atoms, 500 k-points): 12 s (bands at 98 k-points) and 12 s (bands at 213 k-points) on 4 vCPUs (AMD EPYC).", "r²SCAN single point with band energies (7 atoms, 500 k-points, bands at 320 k-points): 7 s on 16 vCPUs (AMD EPYC).", "BoltzTraP2, band interpolation and Boltzmann transport, 2 runs (7 atoms, 3 bands): 4 s (98 irreducible k-points) and 4 s (213 irreducible k-points) on 4 vCPUs (AMD EPYC).", "Together these used 4.0 vCPU-minutes."]}}